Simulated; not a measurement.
{"material": "amorphous SiO₂/largely crystalline HfO₂ with an oxide layer of 75% Ge and 25% Gd", "family": "dipole layers between amorphous silica and largely crystalline hafnia", "design": {"dopant": "Gd", "codopant": "Ge", "share": 75}, "added_cations_1e14_per_cm2": {"Gd": 1.81, "Ge": 5.44}, "method": "Learned potentials made this structure. NEP89 quenched the two films, and PET-MAD relaxed them, and then, with every mass set to 25 u, melted the middle of the stack at 5000 K, held it at 3200 K for 4.5 ps, cooled it to 1400 K in 9 ps and then to 100 K, and relaxed it. r²SCAN in VASP at 420 eV (PAW, Γ point, dipole correction) then relaxed it for up to 12 steps, towards 0.12 eV/Å. Atoms tagged 0 stayed where the potentials put them, and those tagged 2 moved as one body. A threshold shift is the vacuum step of a blank, which is the same stack with a layer of HfO₂, less this stack's. The learned potential is poor for open 4f shells, so it melted Y in place of Gd, and only the DFT relaxation tells the two apart. There Gd is trivalent, with its 4f electrons held in the core, so their levels are left out of the gap. Our DFT code has no PAW file of Eu, Gd or Yb with 4f in the core, so VASP calculated these cells. The undoped ones are our DFT code's.", "check_against_measurements": "This method missed its check: for six elements, differences between mean shifts were 0.32 V off, where 0.25 was allowed and predicting no change gives 0.44. That supports a large change's direction, and not its size. The other quantities are unchecked. Measured with Gd alone, in other stacks: about −0.35 V from a cap of unknown dose, though +0.11 V without the gate's silicon overlayer (Caraveo-Frescas et al., Applied Physics Letters, 2012). No measured shift was compared for Ge.", "limits": "There is no silicon channel, gate metal or fixed charge, and the layer was put at the interface by hand. The potentials have no explicit long-range electrostatics. PET-MAD's energies favour large dipoles more than r²SCAN's do, so it probably exaggerates differences between layers. The slab's free faces can set its gap. The melt's height is fixed by an assumed volume for each oxide, which the added thickness mostly repeats.", "note": "This is one small glass. Its step scatters from glass to glass by 0.6 to 1.2 V, depending on the layer, so only the mean of many is a prediction. A state's shares are of its weight inside VASP's PAW spheres, and another division would give other shares.", "zero_of_the_shifts": "The blank only adds HfO₂ to HfO₂, which should shift nothing, yet its vacuum step lies 0.26 ± 0.05 V from that of the stack with no layer, for an unknown cause. So the zero of these shifts is unsure by about that much, and those from the blank were mostly more negative than the measured ones. This layer's mean shift is negative from the blank and positive from the stack with no layer, so the calculation doesn't show which way it moves a threshold.", "threshold_shift_of_all_cells_V": {"mean": -0.176, "standard_error": 0.08, "cells": 125, "mean_from_the_stack_with_no_layer": 0.092}, "r2SCAN": {"vacuum_step_hafnia_less_silica_eV": -2.43, "slab_gap_eV": 3.561, "highest_filled_state_shares": {"Si": 0.01, "O": 0.97, "Hf": 0.0, "Ge": 0.0, "Gd": 0.02}, "lowest_empty_state_shares": {"Si": 0.01, "O": 0.38, "Hf": 0.28, "Ge": 0.3, "Gd": 0.03}, "threshold_shift_V": 0.829, "largest_force_left_eV_per_angstrom": 0.571, "dopants": {"Gd": {"effective_coordination_number": 4.52, "oxygen_bond_angstrom": 2.258, "share_of_its_oxygens_on_Si": 0.67, "share_of_its_oxygens_on_Hf": 0.33}, "Ge": {"effective_coordination_number": 4.14, "oxygen_bond_angstrom": 1.772, "share_of_its_oxygens_on_Si": 0.3, "share_of_its_oxygens_on_Hf": 0.5}}, "Si_O_Si_bridges": 42, "oxygens_on_one_Si": 12, "O_O_bonds": 0}, "structure_from_the_learned_potentials": {"cell_angstrom": [10.5, 10.5, 29.0], "elements": "Si Si Si Si O Si O O O O O O O O Si O Si O O O O Si Si O Si O Si Si O Si O Si O O Si O O Si Si O Si O O O Si O Si O O O O O O O O Si O O O Si O O O O O O Si O O O Si O O O O Hf Hf Hf O O Hf O Hf O Hf O O Hf O O Hf Hf O O Hf Hf O O Hf Hf O O O O Hf O O Hf O Hf O O Hf O O O O O O O Hf O O O O Hf Hf O O O O O Hf Hf O O O O O O O O Hf Hf Ge O O O O Ge O O O Gd Ge O O O O O O Ge O Ge O Ge Gd", "tags": "10110101010010101001100110010000001010010001110011011111001011010101111012222222211112211112212111111122111221212121221211121121221112221212222211111111111111111111111", "positions_angstrom": [[4.181, 1.204, 10.946], [0.029, 0.477, 6.148], [5.608, 1.685, 16.706], [1.354, 0.946, 9.756], [0.359, 4.674, 5.508], [8.951, 1.558, 10.308], [9.82, 3.483, 7.53], [4.498, 0.946, 12.471], [0.684, 6.24, 7.718], [8.159, 9.948, 16.193], [0.181, 1.954, 5.496], [3.672, 9.9, 7.8], [10.163, 7.515, 9.974], [10.15, 7.222, 5.519], [4.422, 3.923, 9.422], [7.643, 7.976, 5.597], [10.31, 6.155, 9.092], [6.54, 6.491, 7.395], [8.519, 3.264, 5.228], [4.907, 0.093, 9.959], [1.173, 8.576, 11.947], [5.299, 6.483, 8.407], [2.772, 0.63, 7.198], [1.857, 3.794, 11.974], [8.434, 10.264, 12.632], [7.267, 3.893, 7.45], [9.726, 9.904, 8.668], [1.95, 4.965, 10.831], [4.418, 3.445, 7.899], [9.18, 8.419, 6.024], [9.658, 9.838, 5.348], [4.358, 3.107, 6.328], [4.987, 6.878, 5.316], [2.139, 1.494, 8.426], [10.448, 5.98, 13.887], [1.559, 10.446, 6.356], [1.587, 2.378, 17.702], [0.732, 6.16, 6.088], [6.57, 6.749, 5.807], [5.242, 8.022, 8.97], [3.713, 6.039, 5.979], [9.44, 8.628, 7.643], [3.912, 6.239, 7.583], [0.532, 9.749, 16.182], [4.253, 9.288, 9.249], [0.133, 7.138, 15.047], [8.556, 4.02, 8.405], [9.779, 0.637, 7.592], [4.704, 2.684, 10.424], [10.07, 6.636, 12.478], [2.232, 6.563, 5.586], [0.076, 1.801, 10.258], [5.394, 5.266, 9.503], [6.413, 5.092, 14.514], [8.352, 2.946, 9.647], [10.234, 7.976, 11.542], [7.074, 5.351, 5.157], [8.817, 5.601, 8.728], [3.947, 5.683, 16.127], [9.993, 3.36, 5.919], [0.512, 5.112, 10.117], [2.544, 0.988, 10.836], [3.708, 4.437, 5.631], [0.698, 9.959, 9.396], [3.584, 1.677, 6.24], [2.498, 6.361, 11.452], [7.146, 3.866, 5.825], [2.932, 4.442, 9.7], [3.246, 8.663, 10.383], [8.589, 0.096, 9.595], [2.673, 7.973, 11.74], [5.812, 2.971, 5.595], [9.219, 3.31, 18.918], [0.737, 6.715, 23.791], [7.74, 6.715, 23.784], [4.24, 0.096, 22.313], [5.989, 2.761, 23.413], [7.74, 0.098, 22.315], [5.989, 4.231, 22.021], [9.492, 6.76, 21.828], [9.489, 2.76, 23.42], [0.925, 2.784, 20.044], [4.165, 9.51, 17.742], [3.94, 2.9, 19.574], [0.643, 9.447, 18.195], [5.991, 6.759, 21.828], [9.49, 4.232, 22.029], [4.459, 4.525, 18.499], [9.573, 10.446, 13.785], [4.332, 5.718, 20.185], [7.842, 9.85, 18.129], [7.74, 5.346, 22.31], [7.736, 3.908, 23.841], [0.654, 5.573, 20.217], [0.74, 5.348, 22.316], [7.751, 4.581, 18.381], [9.866, 1.794, 15.848], [7.777, 8.288, 19.853], [0.662, 4.208, 18.596], [2.484, 1.464, 19.574], [9.651, 5.788, 18.188], [7.817, 3.901, 16.526], [2.486, 1.512, 21.831], [2.488, 9.484, 22.029], [9.695, 1.604, 19.82], [0.77, 0.271, 20.188], [2.414, 10.274, 18.318], [0.738, 0.098, 22.316], [5.991, 1.508, 21.83], [5.961, 7.266, 19.656], [2.486, 6.763, 21.832], [8.335, 6.586, 16.125], [4.24, 5.347, 22.312], [5.114, 3.328, 16.614], [4.241, 6.713, 23.786], [4.509, 1.08, 17.789], [9.488, 9.483, 22.024], [4.24, 3.906, 23.839], [4.254, 0.338, 20.21], [5.99, 9.481, 22.024], [5.79, 1.588, 19.65], [6.283, 3.496, 19.185], [7.813, 5.72, 20.16], [0.739, 1.466, 23.791], [9.325, 4.848, 14.169], [9.421, 7.104, 19.809], [2.489, 2.76, 23.416], [4.045, 4.039, 13.807], [7.738, 9.157, 23.841], [0.736, 9.158, 23.842], [0.764, 8.098, 19.807], [0.436, 4.343, 16.549], [2.361, 6.781, 19.71], [2.488, 8.011, 23.418], [4.24, 9.155, 23.84], [0.74, 3.908, 23.843], [1.265, 7.418, 17.31], [7.74, 1.466, 23.79], [6.028, 8.959, 18.257], [4.239, 1.464, 23.785], [2.49, 4.233, 22.027], [9.489, 1.512, 21.834], [5.99, 8.009, 23.413], [9.488, 8.01, 23.414], [9.999, 6.973, 16.758], [5.554, 0.985, 15.323], [7.681, 0.636, 20.072], [9.354, 8.254, 17.915], [8.436, 1.209, 11.807], [4.912, 4.552, 15.231], [1.515, 5.438, 14.044], [3.911, 7.967, 19.116], [9.066, 9.033, 11.742], [2.576, 7.311, 15.295], [2.321, 3.884, 13.629], [1.837, 2.583, 14.674], [2.517, 5.146, 18.478], [9.646, 0.324, 18.296], [3.906, 8.91, 15.925], [6.855, 1.302, 17.751], [7.003, 9.813, 13.141], [0.815, 2.694, 16.106], [6.048, 5.905, 18.191], [7.99, 5.077, 15.286], [3.445, 8.192, 13.165], [9.641, 0.074, 15.498], [5.046, 9.989, 13.841]]}, "structure_after_r2SCAN": {"cell_angstrom": [10.5, 10.5, 29.0], "elements": "Si Si Si Si O Si O O O O O O O O Si O Si O O O O Si Si O Si O Si Si O Si O Si O O Si O O Si Si O Si O O O Si O Si O O O O O O O O Si O O O Si O O O O O O Si O O O Si O O O O Hf Hf Hf O O Hf O Hf O Hf O O Hf O O Hf Hf O O Hf Hf O O Hf Hf O O O O Hf O O Hf O Hf O O Hf O O O O O O O Hf O O O O Hf Hf O O O O O Hf Hf O O O O O O O O Hf Hf Ge O O O O Ge O O O Gd Ge O O O O O O Ge O Ge O Ge Gd", "tags": "10110101010010101001100110010000001010010001110011011111001011010101111012222222211112211112212111111122111221212121221211121121221112221212222211111111111111111111111", "positions_angstrom": [[4.156, 1.249, 10.931], [0.029, 0.477, 6.148], [5.446, 2.19, 16.677], [1.339, 0.97, 9.756], [0.359, 4.674, 5.508], [8.922, 1.584, 10.281], [9.82, 3.483, 7.53], [4.479, 1.027, 12.464], [0.684, 6.24, 7.718], [7.966, 10.582, 16.203], [0.181, 1.954, 5.496], [3.672, 9.9, 7.8], [10.089, 7.61, 9.951], [10.15, 7.222, 5.519], [4.399, 3.949, 9.411], [7.643, 7.976, 5.597], [10.283, 6.224, 9.082], [6.54, 6.491, 7.395], [8.519, 3.264, 5.228], [4.882, 0.121, 9.967], [1.162, 8.66, 11.925], [5.299, 6.483, 8.407], [2.772, 0.63, 7.198], [1.795, 3.938, 12.03], [8.397, 10.431, 12.654], [7.267, 3.893, 7.45], [9.726, 9.904, 8.668], [1.946, 5.065, 10.839], [4.418, 3.445, 7.899], [9.18, 8.419, 6.024], [9.658, 9.838, 5.348], [4.358, 3.107, 6.328], [4.987, 6.878, 5.316], [2.139, 1.494, 8.426], [10.316, 6.347, 13.947], [1.559, 10.446, 6.356], [1.272, 2.916, 17.78], [0.732, 6.16, 6.088], [6.57, 6.749, 5.807], [5.228, 8.022, 8.986], [3.713, 6.039, 5.979], [9.44, 8.628, 7.643], [3.912, 6.239, 7.583], [0.335, 10.401, 16.226], [4.254, 9.302, 9.249], [0.067, 7.566, 15.052], [8.556, 4.02, 8.405], [9.779, 0.637, 7.592], [4.673, 2.719, 10.417], [9.957, 6.844, 12.477], [2.232, 6.563, 5.586], [0.051, 1.809, 10.268], [5.39, 5.271, 9.502], [6.176, 5.85, 14.555], [8.336, 2.97, 9.642], [10.198, 8.128, 11.501], [7.074, 5.351, 5.157], [8.817, 5.601, 8.728], [3.789, 6.043, 16.308], [9.993, 3.36, 5.919], [0.506, 5.247, 10.154], [2.521, 1.024, 10.844], [3.708, 4.437, 5.631], [0.695, 9.976, 9.407], [3.584, 1.677, 6.24], [2.521, 6.438, 11.492], [7.146, 3.866, 5.825], [2.915, 4.486, 9.726], [3.239, 8.706, 10.397], [8.586, 0.107, 9.587], [2.665, 8.055, 11.762], [5.812, 2.971, 5.595], [9.009, 4.005, 18.94], [0.529, 7.474, 23.756], [7.532, 7.473, 23.749], [4.032, 0.854, 22.278], [5.781, 3.519, 23.379], [7.531, 0.856, 22.28], [5.781, 4.99, 21.986], [9.284, 7.518, 21.793], [9.28, 3.519, 23.385], [0.714, 3.497, 20.065], [3.953, 10.129, 17.717], [3.707, 3.577, 19.427], [0.445, 10.15, 18.217], [5.783, 7.517, 21.793], [9.282, 4.99, 21.994], [4.244, 5.241, 18.441], [9.526, 10.782, 13.793], [4.131, 6.412, 20.146], [7.64, 10.514, 18.132], [7.532, 6.104, 22.276], [7.527, 4.667, 23.806], [0.424, 6.299, 20.192], [0.532, 6.106, 22.281], [7.536, 5.264, 18.446], [9.622, 2.405, 15.729], [7.578, 8.983, 19.828], [0.45, 4.875, 18.61], [2.273, 2.151, 19.566], [9.437, 6.461, 18.153], [7.566, 4.689, 16.588], [2.278, 2.27, 21.796], [2.28, 10.242, 21.995], [9.482, 2.301, 19.805], [0.555, 0.992, 20.174], [2.238, 10.902, 18.362], [0.529, 0.857, 22.281], [5.783, 2.267, 21.796], [5.755, 7.972, 19.631], [2.278, 7.521, 21.798], [8.176, 7.381, 16.031], [4.031, 6.105, 22.277], [5.003, 3.806, 16.566], [4.033, 7.471, 23.751], [4.347, 1.658, 17.789], [9.28, 10.241, 21.99], [4.032, 4.664, 23.804], [4.038, 1.082, 20.217], [5.782, 10.239, 21.989], [5.576, 2.292, 19.611], [6.054, 4.188, 19.184], [7.619, 6.438, 20.16], [0.531, 2.224, 23.756], [9.112, 5.333, 14.316], [9.23, 7.8, 19.777], [2.281, 3.518, 23.381], [3.912, 4.556, 13.833], [7.53, 9.915, 23.806], [0.528, 9.916, 23.807], [0.549, 8.804, 19.818], [0.277, 4.909, 16.576], [2.131, 7.49, 19.676], [2.28, 8.769, 23.383], [4.032, 9.914, 23.805], [0.532, 4.667, 23.809], [1.082, 8.089, 17.364], [7.532, 2.224, 23.755], [5.812, 9.642, 18.27], [4.03, 2.222, 23.75], [2.281, 4.991, 21.992], [9.281, 2.27, 21.799], [5.782, 8.767, 23.379], [9.28, 8.768, 23.379], [9.83, 7.665, 16.747], [5.389, 1.355, 15.366], [7.479, 1.353, 20.086], [9.174, 8.939, 17.921], [8.314, 1.312, 11.757], [4.785, 5.024, 15.26], [1.354, 5.762, 14.069], [3.704, 8.645, 19.119], [9.091, 9.23, 11.786], [2.448, 7.701, 15.322], [2.2, 4.239, 13.673], [1.778, 3.032, 14.857], [2.286, 5.823, 18.509], [9.421, 0.988, 18.317], [3.75, 9.322, 15.972], [6.686, 1.937, 17.763], [7.022, 9.917, 13.27], [0.59, 3.236, 16.153], [5.867, 6.612, 18.192], [7.761, 5.828, 15.318], [3.385, 8.32, 13.217], [9.448, 0.656, 15.465], [5.031, 10.196, 13.935]]}, "run_times": ["melt and quench of 2 cells with the learned potential PET-MAD, 64 runs (167 atoms): 2,115 to 6,260 s each on 4 vCPUs (AMD EPYC, Intel Xeon).", "r²SCAN relaxation in VASP, 127 runs (167 atoms): 898 to 16,058 s each on 16 vCPUs (AMD EPYC, Intel Xeon).", "HSE06 single point in VASP, 4 runs (167 atoms): 1,691 to 2,529 s each on 16 vCPUs (AMD EPYC).", "r²SCAN relaxation in VASP, with no result as it passed its time limit: 24,004 s on 16 vCPUs (AMD EPYC)."]}